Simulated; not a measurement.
{"formula": "ZnV2O6", "space_group": "C2/m", "property": "spontaneous polarisation and its reversal", "method": {"name": "the symmetry of the structure as r²SCAN relaxed it, within 0.03 Å", "program": "dft", "known_error": "A shallow polar well can be lost in this method, as that of SbSI, a real ferroelectric, was in our tests."}, "notes": ["The remaining notes are on the crystal's structure and ground state.", "A measured crystal that otherwise matches it is reported with a distortion to a lower symmetry, which the calculated one lacks.", "In our tests on thirteen oxides of pentavalent V, the gap in r²SCAN was from 13% narrower than the measured one to 30% wider, and more often wider."], "values": {"spontaneous_polarisation_μC_per_cm2": 0}, "structure": {"cell": {"a": 9.265, "b": 3.478, "c": 6.633, "beta": 110.35}, "sites": [["Zn", "2a", 0, 0, 0], ["V", "4i", 0.1958, 0, 0.6607], ["O", "4i", 0.0379, 0, 0.7276], ["O", "4i", 0.3059, 0, 0.4325], ["O", "4i", 0.3458, 0, 0.8888]], "relaxed_in": "r²SCAN", "starting_structure": "a measured one from the Crystallography Open Database"}, "ground_state": {"method": "r²SCAN", "program": "dft", "energy_above_hull_meV_per_atom": 4, "magnetic_order": "none"}, "notes_on_the_results": {"notes": ["The polar starting structure relaxes into one that isn't polar, and so has nothing to reverse.", "The remaining notes are on the crystal's structure and ground state.", "The crystal's relaxation began in space group C2 with 9 atoms in the primitive cell, and ended within 0.03 Å of the higher symmetry of space group C2/m."]}}